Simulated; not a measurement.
{"formula": "Cu5SnO4(BO3)2", "space_group": "P2_1/c", "property": "vacancy", "of": {"defect": "Cu vacancy", "site": ["Cu", "2b", 0.5, 0, 0], "charge": 0}, "method": {"name": "r²SCAN supercell, relaxed in a fixed cell", "program": "dft", "known_error": "In 25 pure metals the vacancy's energy was 0.3 eV from the measured one on average and up to 1.1 eV off, and five vacancies other than O's in compounds with a gap were 0.2 to 1.1 eV too low; no alloy or metallic compound was checked, and of magnetic compounds only two oxides, whose O vacancies were 0.3 and 0.9 eV too high."}, "notes": ["It is in a ferrimagnetic supercell of 144 atoms that repeats every 11.5 Å.", "In the compound the chemical potential of Cu is at most its element's, and wherever it is lower, the vacancy costs less by as much.", "Only the neutral defect was calculated, though in a crystal with a gap a charged one may cost less.", "An element's sites are numbered in the order in which the structure lists them.", "The values leave out spin–orbit coupling.", "The remaining notes are on the crystal's structure and ground state.", "r²SCAN can choose the wrong magnetic order, or give one to a crystal that really has none."], "caution": "Some of these results are doubtful; see the notes after them.", "structure": {"cell": {"a": 6.397, "b": 9.599, "c": 12.184, "beta": 94.2}, "sites": [["Cu", "2a", 0, 0, 0], ["Cu", "2b", 0.5, 0, 0], ["Cu", "4e", 0.0243, 0.0001, 0.2792], ["Cu", "4e", 0.2028, 0.7339, 0.6233], ["Cu", "4e", 0.2596, 0.5188, 0.9994], ["Cu", "4e", 0.4644, 0.5236, 0.225], ["Sn", "4e", 0.2906, 0.2352, 0.8762], ["B", "4e", 0.1804, 0.7247, 0.3675], ["B", "4e", 0.3188, 0.2477, 0.1287], ["O", "4e", 0.0255, 0.105, 0.8552], ["O", "4e", 0.0948, 0.1092, 0.4111], ["O", "4e", 0.1607, 0.6581, 0.2668], ["O", "4e", 0.1757, 0.6535, 0.4656], ["O", "4e", 0.2124, 0.6336, 0.8673], ["O", "4e", 0.2946, 0.1111, 0.628], ["O", "4e", 0.3268, 0.1745, 0.2259], ["O", "4e", 0.3287, 0.1674, 0.036], ["O", "4e", 0.4311, 0.6396, 0.0955], ["O", "4e", 0.5047, 0.5792, 0.6442]], "relaxed_in": "r²SCAN", "starting_structure": "a calculated one from the Open Quantum Materials Database"}, "values": {"formation_energy_with_its_atom_put_in_its_element_eV": 2.4, "the_same_with_no_atom_moved_eV": 3.91, "element_as": "fcc Cu (space group Fm-3m)", "change_of_net_moment_muB": 1.0}, "ground_state": {"method": "r²SCAN", "program": "dft", "energy_above_hull_meV_per_atom": 43, "magnetic_order": "ferrimagnetic"}, "notes_on_the_results": {"notes": ["Those differ slightly, which adds to the error of any difference between the runs, and can by itself fail a check.", "Of the sites that DFT relaxed, the cheapest is Cu2.", "Relaxing moves the nearest atoms: 4 O by 0.04 to 0.36 Å outwards. The distances that shorten by 0.4 Å or more, to under 3.6 Å, are 2 Cu–O from 2.43 to 2.02 Å, 2 B–O from 4.01 to 3.54 Å and 2 O–O from 3.73 to 3.21 Å.", "The crystal's gap in r²SCAN is 0.96 eV, and the vacancy leaves 2.0 empty states about 0.2 eV above the valence band. Further empty levels lie down to about 0.2 eV under the conduction band.", "Many real oxides, nitrides and halides trap a hole on one or two anions beside a cation's vacancy, and a functional without exact exchange tends to spread it. So such a vacancy's empty levels may lie much deeper in the gap, and nothing here shows that it is a shallow acceptor.", "A learned potential (PET-OMat) gave DFT its first guesses. It also pushed the atoms around this vacancy to look for other minima, and the lowest that it reached in that way led DFT to a higher form. From the undistorted crystal, DFT reached the same energy. Ten further starting structures for DFT, on three of the sites, had a new bond between two of the vacancy's anions. Those gave no clearly lower form. Also relaxed: Cu1, 0.29 eV higher (its largest move is O's 0.23 Å); Cu6, 0.36 eV higher (its largest move is O's 0.31 Å); Cu3, 0.50 eV higher (its largest move is O's 0.35 Å); Cu4, 0.56 eV higher; Cu5, 0.58 eV higher; Cu2 from a pushed guess, 0.80 eV higher.", "The remaining notes are on the crystal's structure and ground state.", "Without a U, the gap in r²SCAN of a compound with moments on an open d shell can be several times too narrow."]}, "run_times": {"this_property": ["Choice of a supercell: 1 s on 16 vCPUs (AMD EPYC).", "The learned potential PET-OMat, relaxations of a supercell with a vacancy (143 atoms, 6 defect positions): 6.2 min on 16 vCPUs (AMD EPYC).", "r²SCAN relaxation in a fixed cell, 24 runs (8 k-points, spin-polarised): from 2.6 min (144 atoms, 5 steps) to 28 min (143 atoms, 13 steps) on 16 vCPUs, summing to 4.8 h.", "r²SCAN single point, 29 runs (spin-polarised): from 32 s (72 atoms, 16 k-points) to 6.8 min (143 atoms, 8 k-points) on 16 vCPUs (Intel Xeon), summing to 1.9 h.", "r²SCAN relaxation in a fixed cell (143 atoms, 8 k-points, spin-polarised, 13 steps): 4.2 h on 16 vCPUs (Intel Xeon).", "r²SCAN relaxation in a fixed cell (143 atoms, 8 k-points, spin-polarised, 18 steps): 6.6 h on 32 vCPUs (Intel Xeon).", "r²SCAN relaxation in a fixed cell, with its SCF unconverged (143 atoms, 8 k-points, spin-polarised, 4 steps): 1.7 h on 16 vCPUs (Intel Xeon).", "Together these used 414 vCPU-hours.", "Its runs, timed or not, include those on the perfect crystal, but not any shared ones behind its element's energy."]}}